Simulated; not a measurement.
{"formula": "LaP5O14", "space_group": "P2_1/c", "property": "Bader charges", "method": {"name": "r²SCAN, with Bader's analysis of the density", "program": "our DFT code", "known_error": "In our tests on over 100 crystals, our DFT code's and VASP's mean charges of an element differed by 0.01 e in the median, and by about 0.3 e at most, in perchlorates, where our DFT code's match a calculation with all the electrons."}, "notes": ["Sites are numbered by element in the order of the structure's list, and are given only where an element's atoms differ by 0.05 e or more.", "A Bader charge is not an oxidation state: in a salt it's usually smaller, and in an alloy it also counts how the atoms share the space.", "Our own script averages the atoms' charges, and gives any maximum of the density on a bond between two like atoms of a non-metal or metalloid to those atoms.", "The remaining notes are on the crystal's structure and ground state.", "The gap in r²SCAN is typically 20 to 30% too narrow, by our tests."], "structure": {"cell": {"a": 8.828, "b": 9.157, "c": 13.162, "beta": 90.67}, "sites": [["La", "4e", 0.2233, 0.1896, 0.0016], ["P", "4e", 0.0102, 0.5081, 0.7071], ["P", "4e", 0.1874, 0.7485, 0.4996], ["P", "4e", 0.2528, 0.5481, 0.1639], ["P", "4e", 0.2767, 0.5521, 0.8376], ["P", "4e", 0.4919, 0.0025, 0.8226], ["O", "4e", 0.0351, 0.6844, 0.992], ["O", "4e", 0.0824, 0.1187, 0.8466], ["O", "4e", 0.0866, 0.1125, 0.1539], ["O", "4e", 0.0882, 0.5665, 0.2043], ["O", "4e", 0.1328, 0.5989, 0.7741], ["O", "4e", 0.211, 0.589, 0.498], ["O", "4e", 0.27, 0.0935, 0.3831], ["O", "4e", 0.2747, 0.6915, 0.1007], ["O", "4e", 0.2824, 0.0877, 0.6087], ["O", "4e", 0.2971, 0.682, 0.9139], ["O", "4e", 0.3605, 0.5793, 0.2563], ["O", "4e", 0.4144, 0.582, 0.767], ["O", "4e", 0.4171, 0.1143, 0.1295], ["O", "4e", 0.4236, 0.1207, 0.883]], "relaxed_in": "r²SCAN", "starting_structure": "a calculated one from the Materials Project"}, "values": {"mean_charges_e": {"La": 2.42, "P": 3.88, "O": -1.56}, "charges_of_unlike_sites_e": {"O1": -1.53, "O2": -1.53, "O3": -1.53, "O4": -1.6, "O5": -1.6, "O6": -1.54, "O7": -1.53, "O8": -1.59, "O9": -1.53, "O10": -1.59, "O11": -1.6, "O12": -1.6, "O13": -1.53, "O14": -1.53}, "mean_basin_volumes_Å3": {"La": 18.1, "P": 2.9, "O": 16.4}}, "ground_state": {"method": "r²SCAN", "program": "our DFT code", "energy_above_hull_meV_per_atom": 0, "magnetic_order": "none"}, "run_times": {"this_property": ["Our DFT code, r²SCAN single point with Bader charges (80 atoms, 36 k-points): 80 s on 16 vCPUs (AMD EPYC)."]}}